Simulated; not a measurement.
{"formula": "ZnInF5·7H2O", "space_group": "P-1", "property": "band gap", "method": {"name": "HSE06, without phonons or spin–orbit coupling, but for the values that name the coupling", "program": "dft", "known_error": "In our tests on crystals of molecules or rare-gas atoms, HSE06's gap was 2 to 4.6 eV narrower than our G₀W₀'s and 3.8 narrower than one measured band gap, though 0.3 above one edge of absorption."}, "structure": {"cell": {"a": 6.581, "b": 8.89, "c": 8.896, "alpha": 102.99, "beta": 97.83, "gamma": 96.51}, "sites": [["Zn", "1a", 0, 0, 0], ["Zn", "1g", 0, 0.5, 0.5], ["In", "1e", 0.5, 0.5, 0], ["In", "1f", 0.5, 0, 0.5], ["O", "2i", 0.0498, 0.5098, 0.2762], ["O", "2i", 0.0445, 0.819, 0.1205], ["O", "2i", 0.0558, 0.2643, 0.464], ["O", "2i", 0.1305, 0.879, 0.8251], ["O", "2i", 0.2992, 0.1114, 0.0967], ["O", "2i", 0.3109, 0.569, 0.5688], ["O", "2i", 0.3217, 0.2997, 0.8318], ["H", "2i", 0.024, 0.8004, 0.4813], ["H", "2i", 0.0589, 0.5369, 0.8146], ["H", "2i", 0.0475, 0.8244, 0.7221], ["H", "2i", 0.1105, 0.8567, 0.2318], ["H", "2i", 0.1256, 0.7407, 0.07], ["H", "2i", 0.1796, 0.4799, 0.2459], ["H", "2i", 0.2031, 0.2522, 0.4885], ["H", "2i", 0.1838, 0.2625, 0.8556], ["H", "2i", 0.2537, 0.9356, 0.8025], ["H", "2i", 0.3378, 0.2242, 0.1392], ["H", "2i", 0.387, 0.0591, 0.1598], ["H", "2i", 0.3994, 0.5545, 0.6599], ["H", "2i", 0.3876, 0.206, 0.8001], ["H", "2i", 0.3954, 0.6455, 0.5296], ["F", "2i", 0.1876, 0.9175, 0.4171], ["F", "2i", 0.2373, 0.6041, 0.9792], ["F", "2i", 0.3989, 0.4194, 0.1849], ["F", "2i", 0.4429, 0.2242, 0.5089], ["F", "2i", 0.4569, 0.033, 0.7354]], "relaxed_in": "r²SCAN+rVV10", "starting_structure": "a measured one from the Crystallography Open Database"}, "values": {"band_gap_eV": 6.45, "gap_type": "direct", "valence_top_at": "Γ", "conduction_bottom_at": "Γ", "least_direct_gap_eV": 6.45, "band_gap_with_spin_orbit_eV": 6.45}, "ground_state": {"method": "r²SCAN+rVV10", "program": "dft", "energy_above_hull_meV_per_atom": 0, "band_gap_eV": 4.81, "magnetic_order": "none"}, "notes_on_the_results": {"notes": ["Spin–orbit coupling doesn't change the gap in r²SCAN on this structure, and so is taken not to change HSE06's."]}, "run_times": {"this_property": ["HSE06 single point with band energies (56 atoms, 12 k-points, bands at 6 k-points): 15 s on 16 vCPUs (AMD EPYC).", "r²SCAN single point, 2 runs (56 atoms): 11 s (24 k-points) and 44 s (96 k-points) on 16 vCPUs (Intel Xeon).", "r²SCAN single point with band energies, 2 runs (56 atoms, 24 k-points): 11 s (bands at 7 k-points) and 24 s (bands at 68 k-points) on 16 vCPUs (Intel Xeon).", "r²SCAN+SOC single point with band energies (56 atoms, 24 k-points, with a search for the band edges over many further k-points): 25 s on 16 vCPUs (Intel Xeon).", "Together these used 35 vCPU-minutes.", "Of these, the runs added for a study of the band edges with spin–orbit coupling (methods run: r²SCAN, r²SCAN+SOC) used 31 vCPU-minutes.", "A calculation may also rest on runs that weren't added for it."]}}